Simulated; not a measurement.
{"formula": "Tl3AsS3", "space_group": "R3m", "property": "band gap", "method": {"name": "HSE06, without phonons or spin–orbit coupling, but for the values that name the coupling", "program": "dft", "known_error": "In our tests on 150 semiconductors to which it gave 1 to 4 eV, HSE06 missed the measured gap by 0.3 eV on average, and was up to about 1 eV too narrow in ionic ones."}, "notes": ["The change that spin–orbit coupling makes to the gap is from HSE06 made self-consistent with it.", "In our tests on 16 gaps under 4 eV, HSE06 with the coupling was 0.2 eV narrower than measured on average, and it can be 1 eV narrower in an ionic crystal.", "Coordinates of k are in the reciprocal axes of the conventional cell."], "structure": {"cell": {"a": 9.561, "c": 7.005}, "sites": [["Tl", "9b", 0.1289, 0.8711, 0], ["As", "3a", 0, 0, 0.575], ["S", "9b", 0.1227, 0.8773, 0.4344]], "relaxed_in": "r²SCAN+rVV10", "starting_structure": "a measured one from the Crystallography Open Database"}, "values": {"band_gap_eV": 1.5, "gap_type": "direct", "valence_top_at": "zone-boundary point k = (0, 1, 0.5)", "conduction_bottom_at": "zone-boundary point k = (0, 1, 0.5)", "least_direct_gap_eV": 1.5, "band_gap_with_spin_orbit_eV": 1.44, "least_direct_gap_with_spin_orbit_eV": 1.44}, "ground_state": {"method": "r²SCAN+rVV10", "program": "dft", "energy_above_hull_meV_per_atom": 0, "band_gap_eV": 1.15, "band_gap_with_spin_orbit_eV": 1.09, "magnetic_order": "none"}, "run_times": {"this_property": ["HSE06 single point with band energies, 2 runs (7 atoms): 14 s (3×3×3 k-mesh, bands at 1 k-point) and 37 s (100 k-points, bands at 5 k-points) on 16 vCPUs (AMD EPYC).", "HSE06+SOC single point with band energies (7 atoms, 3×3×3 k-mesh, bands at 1 k-point): 72 s on 16 vCPUs (AMD EPYC).", "Together these used 33 vCPU-minutes."]}}